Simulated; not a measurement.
{"formula": "Ba4UTi3O12", "space_group": "I4/mmm", "property": "altermagnetism and spin splitting", "method": {"name": "r²SCAN+U (U = 1 eV on uranium and 1.4 eV on Ti)", "program": "dft", "known_error": "Its classing of a given order agreed with a second analysis for all 137 antiferromagnets in our tests, so it is as sure as the calculated order and structure."}, "notes": ["The values leave out spin–orbit coupling.", "The remaining notes are on the crystal's structure and ground state.", "The moments on uranium are the spins alone, without the orbital moment, which opposes the spin and is usually as large or larger. The real moments on uranium, and their order, may be quite different, or they may vanish.", "In our tests on oxides, the gap in r²SCAN with a U missed measured ones by 0.5 eV on average, and was about as often too wide as too narrow.", "r²SCAN+U can choose the wrong magnetic order, or give one to a crystal that really has none.", "With a U, an order of the d orbitals can distort a crystal far more than it really does."], "structure": {"cell": {"a": 8.251, "c": 8.175}, "sites": [["Ba", "8f", 0.25, 0.25, 0.25], ["U", "2a", 0, 0, 0], ["Ti", "2b", 0, 0, 0.5], ["Ti", "4c", 0, 0.5, 0], ["O", "4d", 0, 0.5, 0.25], ["O", "4e", 0, 0, 0.2598], ["O", "8i", 0.2572, 0, 0], ["O", "8j", 0.2389, 0.5, 0]], "relaxed_in": "r²SCAN+U (U = 1 eV on uranium and 1.4 eV on Ti)", "starting_structure": "a calculated one from the Alexandria database"}, "values": {"is_altermagnet": false, "largest_spin_moment_within_a_sphere_μB": 0.88}, "ground_state": {"method": "r²SCAN+U", "program": "dft", "energy_above_hull_meV_per_atom": 30, "magnetic_order": "antiferromagnetic"}, "notes_on_the_results": {"notes": ["In the calculated order, spins are opposed in all of the Ti1–U pairs at 4.09 Å and in none at 5.83 Å. An element's sites are numbered as they come in the structure. The real crystal's pattern can be another.", "It isn't an altermagnet, since a translation takes one spin's atoms to the other's, which makes the two spins' bands the same at every k-point. None of the orders that were searched is one.", "The remaining notes are on the crystal's structure and ground state.", "The crystal's relaxation began in space group Im-3m with 20 atoms in the primitive cell, and didn't keep that symmetry."]}}